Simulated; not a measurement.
{"series": "A radical takes an atom from the surface (the etchant: OH; the atom's end groups: H; the atom's bonds to the solid: 3; the kind of bond: an end group's)", "what_changes": "the surface and its site", "about": "These values are gathered from the members' own records, and the series may have further members that aren't given here. A pair of members is compared in the methods that have both. The methods disagree on it if two put it in opposite orders, each by more than any stated margin, and it's otherwise too close to tell if one is within that margin. Signs are counted likewise. A percentage is null where the mean size is within the margin. Agreement between methods doesn't show that they're right.", "quantities": [{"quantity": "the largest rise on the whole way from the reactants to the products, any desorption included, in eV", "methods_and_checks": [{"for": ["4H-SiC(0001), with one H on each top Si atom; site 1; (*C)₃SiH; bond to H", "Si(100)-(2×1), with one H on each dimer atom; site 1; (*Si)₂(*SiH)SiH; bond to H", "Si(110), with one H on each top Si atom; site 1; (*Si)(*SiH)₂SiH; bond to H"], "about": "Plane-wave PAW DFT on slabs in VASP 6.6.1, with no zero-point terms. A learned potential proposed the structures, r²SCAN+rVV10 converged them, and any other method is a single point on those. For five abstractions of H from silanes and germane by H or Br atoms in the gas, whose measured activation energies are 0.03 to 0.22 eV, r²SCAN+rVV10 and HSE06-D3(BJ) gave no barrier, and CCSD(T) on r²SCAN+rVV10's paths was 67% too low, so all missed our mark. These checks, and any counts of repeated searches, are from calculations in our DFT code, another code. The quickest 26 of 28 steps that were searched afresh in both codes had the same sort of outcome, though in one a search found only a part of the path. Their r²SCAN+rVV10 barriers and other energies differed by a mean 0.018 eV (under 2%), and by at most 0.05 eV but for two reaction energies (0.13 and 0.28 eV), whose searches probably found different products. The other 2 weren't compared. RPBE has no dispersion term, so can put a state that dispersion binds, as it does a large adsorbed molecule, far too high. The methods' agreement is therefore also counted without it. A value “on a cluster” is a hybrid's on the slab, corrected to the named method on a cluster that is cut from it, and so isn't independent of that hybrid's."}, {"for": ["Si(111), with one H on each top Si atom; site 1; (*Si)₃SiH; bond to H", "Si₀.₅Ge₀.₅(100)-(2×1), with one H on each dimer atom; site 1; (*Ge)₂(*SiH)GeH; bond to H"], "about": "Plane-wave PAW DFT on slabs in VASP 6.6.1, with no zero-point terms. A learned potential proposed the structures, r²SCAN+rVV10 converged them, and any other method is a single point on those. For five abstractions of H from silanes and germane by H or Br atoms in the gas, whose measured activation energies are 0.03 to 0.22 eV, r²SCAN+rVV10 and HSE06-D3(BJ) gave no barrier, and CCSD(T) on r²SCAN+rVV10's paths was 67% too low, so all missed our mark. These checks, and any counts of repeated searches, are from calculations in our DFT code, another code. The quickest 26 of 28 steps that were searched afresh in both codes had the same sort of outcome, though in one a search found only a part of the path. Their r²SCAN+rVV10 barriers and other energies differed by a mean 0.018 eV (under 2%), and by at most 0.05 eV but for two reaction energies (0.13 and 0.28 eV), whose searches probably found different products. The other 2 weren't compared. RPBE has no dispersion term, so can put a state that dispersion binds, as it does a large adsorbed molecule, far too high. The methods' agreement is therefore also counted without it."}], "members": [{"member": "4H-SiC(0001), with one H on each top Si atom; site 1; (*C)₃SiH; bond to H", "note": "No saddle was found. Its own record lists a doubt.", "r²SCAN+rVV10": 0.16, "HSE06-D3(BJ)": 0.17, "rev-vdW-DF2": 0.16, "RPBE": 0.0, "ωB97M-V on a cluster": 0.12}, {"member": "Si(100)-(2×1), with one H on each dimer atom; site 1; (*Si)₂(*SiH)SiH; bond to H", "note": "No saddle was found. Its own record lists a doubt.", "r²SCAN+rVV10": 0.26, "CCSD(T) on a cluster": 0.2, "HSE06-D3(BJ)": 0.24, "rev-vdW-DF2": 0.24, "RPBE": 0.0, "ωB97M-V on a cluster": 0.21}, {"member": "Si(110), with one H on each top Si atom; site 1; (*Si)(*SiH)₂SiH; bond to H", "note": "The etchant first binds elsewhere (Si55–O85), so the path starts from there."}, {"member": "Si(111), with one H on each top Si atom; site 1; (*Si)₃SiH; bond to H", "note": "No saddle was found. Its own record lists a doubt.", "r²SCAN+rVV10": 0.14, "HSE06-D3(BJ)": 0.15, "rev-vdW-DF2": 0.15, "RPBE": 0.0}, {"member": "Si₀.₅Ge₀.₅(100)-(2×1), with one H on each dimer atom; site 1; (*Ge)₂(*SiH)GeH; bond to H", "note": "Its value was withheld."}], "agreement": {"margin": 0.03, "all methods but RPBE and ωB97M-V on a cluster and CCSD(T) on a cluster": {"on_each_member's_sign": {"agree": 3, "disagree": 0}, "on_each_pair's_order": {"agree": 2, "disagree": 0, "too_close_to_tell": 1}}, "all methods": {"on_each_member's_sign": {"agree": 0, "disagree": 0, "too_close_to_tell": 3}, "on_each_pair's_order": {"agree": 0, "disagree": 0, "too_close_to_tell": 3}}, "HSE06-D3(BJ) against r²SCAN+rVV10": {"on_each_member's_sign": {"agree": 3, "disagree": 0}, "on_each_pair's_order": {"agree": 2, "disagree": 0, "too_close_to_tell": 1}, "mean_difference": 0.0, "mean_absolute_difference_as_percent_of_the_mean_size": 7.1, "mean_absolute_difference_in_changes_between_members_as_percent_of_their_mean_size": 25.0}, "rev-vdW-DF2 against r²SCAN+rVV10": {"on_each_member's_sign": {"agree": 3, "disagree": 0}, "on_each_pair's_order": {"agree": 2, "disagree": 0, "too_close_to_tell": 1}, "mean_difference": -0.00333, "mean_absolute_difference_as_percent_of_the_mean_size": 5.4, "mean_absolute_difference_in_changes_between_members_as_percent_of_their_mean_size": 25.0}, "RPBE against r²SCAN+rVV10": {"on_each_member's_sign": {"agree": 0, "disagree": 0, "too_close_to_tell": 3}, "on_each_pair's_order": {"agree": 0, "disagree": 0, "too_close_to_tell": 3}, "mean_difference": -0.187, "mean_absolute_difference_as_percent_of_the_mean_size": 100.0, "mean_absolute_difference_in_changes_between_members_as_percent_of_their_mean_size": 100.0}, "ωB97M-V on a cluster against r²SCAN+rVV10": {"on_each_member's_sign": {"agree": 2, "disagree": 0}, "on_each_pair's_order": {"agree": 1, "disagree": 0}, "mean_difference": -0.045, "mean_absolute_difference_as_percent_of_the_mean_size": 21.4, "mean_absolute_difference_in_changes_between_members_as_percent_of_their_mean_size": 10.0}}}, {"quantity": "the reaction energy, in eV", "methods_and_checks": [{"for": ["4H-SiC(0001), with one H on each top Si atom; site 1; (*C)₃SiH; bond to H", "Si(100)-(2×1), with one H on each dimer atom; site 1; (*Si)₂(*SiH)SiH; bond to H", "Si(110), with one H on each top Si atom; site 1; (*Si)(*SiH)₂SiH; bond to H"], "about": "Plane-wave PAW DFT on slabs in VASP 6.6.1, with no zero-point terms. A learned potential proposed the structures, r²SCAN+rVV10 converged them, and any other method is a single point on those. For five abstractions of H from silanes and germane by H or Br atoms in the gas, whose measured activation energies are 0.03 to 0.22 eV, r²SCAN+rVV10 and HSE06-D3(BJ) gave no barrier, and CCSD(T) on r²SCAN+rVV10's paths was 67% too low, so all missed our mark. These checks, and any counts of repeated searches, are from calculations in our DFT code, another code. The quickest 26 of 28 steps that were searched afresh in both codes had the same sort of outcome, though in one a search found only a part of the path. Their r²SCAN+rVV10 barriers and other energies differed by a mean 0.018 eV (under 2%), and by at most 0.05 eV but for two reaction energies (0.13 and 0.28 eV), whose searches probably found different products. The other 2 weren't compared. RPBE has no dispersion term, so can put a state that dispersion binds, as it does a large adsorbed molecule, far too high. The methods' agreement is therefore also counted without it. A value “on a cluster” is a hybrid's on the slab, corrected to the named method on a cluster that is cut from it, and so isn't independent of that hybrid's."}, {"for": ["Si(111), with one H on each top Si atom; site 1; (*Si)₃SiH; bond to H", "Si₀.₅Ge₀.₅(100)-(2×1), with one H on each dimer atom; site 1; (*Ge)₂(*SiH)GeH; bond to H"], "about": "Plane-wave PAW DFT on slabs in VASP 6.6.1, with no zero-point terms. A learned potential proposed the structures, r²SCAN+rVV10 converged them, and any other method is a single point on those. For five abstractions of H from silanes and germane by H or Br atoms in the gas, whose measured activation energies are 0.03 to 0.22 eV, r²SCAN+rVV10 and HSE06-D3(BJ) gave no barrier, and CCSD(T) on r²SCAN+rVV10's paths was 67% too low, so all missed our mark. These checks, and any counts of repeated searches, are from calculations in our DFT code, another code. The quickest 26 of 28 steps that were searched afresh in both codes had the same sort of outcome, though in one a search found only a part of the path. Their r²SCAN+rVV10 barriers and other energies differed by a mean 0.018 eV (under 2%), and by at most 0.05 eV but for two reaction energies (0.13 and 0.28 eV), whose searches probably found different products. The other 2 weren't compared. RPBE has no dispersion term, so can put a state that dispersion binds, as it does a large adsorbed molecule, far too high. The methods' agreement is therefore also counted without it."}], "members": [{"member": "4H-SiC(0001), with one H on each top Si atom; site 1; (*C)₃SiH; bond to H", "note": "Its own record lists a doubt.", "r²SCAN+rVV10": -1.31, "HSE06-D3(BJ)": -1.29, "rev-vdW-DF2": -1.49, "RPBE": -1.47, "ωB97M-V on a cluster": -1.14}, {"member": "Si(100)-(2×1), with one H on each dimer atom; site 1; (*Si)₂(*SiH)SiH; bond to H", "note": "Its own record lists a doubt.", "r²SCAN+rVV10": -1.75, "CCSD(T) on a cluster": -1.76, "HSE06-D3(BJ)": -1.82, "rev-vdW-DF2": -1.93, "RPBE": -1.85, "ωB97M-V on a cluster": -1.73}, {"member": "Si(110), with one H on each top Si atom; site 1; (*Si)(*SiH)₂SiH; bond to H", "note": "Its own record lists a doubt.", "r²SCAN+rVV10": -1.77, "HSE06-D3(BJ)": -1.83, "rev-vdW-DF2": -1.94, "RPBE": -1.87, "ωB97M-V on a cluster": -1.74}, {"member": "Si(111), with one H on each top Si atom; site 1; (*Si)₃SiH; bond to H", "note": "Its own record lists a doubt.", "r²SCAN+rVV10": -1.75, "HSE06-D3(BJ)": -1.82, "rev-vdW-DF2": -1.92, "RPBE": -1.86}, {"member": "Si₀.₅Ge₀.₅(100)-(2×1), with one H on each dimer atom; site 1; (*Ge)₂(*SiH)GeH; bond to H", "note": "Its own record lists a doubt.", "r²SCAN+rVV10": -2.07, "HSE06-D3(BJ)": -2.11, "rev-vdW-DF2": -2.3, "RPBE": -2.22}], "agreement": {"margin": 0.03, "all methods but RPBE and ωB97M-V on a cluster and CCSD(T) on a cluster": {"on_each_member's_sign": {"agree": 5, "disagree": 0}, "on_each_pair's_order": {"agree": 7, "disagree": 0, "too_close_to_tell": 3}}, "all methods": {"on_each_member's_sign": {"agree": 5, "disagree": 0}, "on_each_pair's_order": {"agree": 7, "disagree": 0, "too_close_to_tell": 3}}, "HSE06-D3(BJ) against r²SCAN+rVV10": {"on_each_member's_sign": {"agree": 5, "disagree": 0}, "on_each_pair's_order": {"agree": 7, "disagree": 0, "too_close_to_tell": 3}, "mean_difference": -0.044, "mean_absolute_difference_as_percent_of_the_mean_size": 3.0, "mean_absolute_difference_in_changes_between_members_as_percent_of_their_mean_size": 13.6}, "rev-vdW-DF2 against r²SCAN+rVV10": {"on_each_member's_sign": {"agree": 5, "disagree": 0}, "on_each_pair's_order": {"agree": 7, "disagree": 0, "too_close_to_tell": 3}, "mean_difference": -0.186, "mean_absolute_difference_as_percent_of_the_mean_size": 10.8, "mean_absolute_difference_in_changes_between_members_as_percent_of_their_mean_size": 8.4}, "RPBE against r²SCAN+rVV10": {"on_each_member's_sign": {"agree": 5, "disagree": 0}, "on_each_pair's_order": {"agree": 7, "disagree": 0, "too_close_to_tell": 3}, "mean_difference": -0.124, "mean_absolute_difference_as_percent_of_the_mean_size": 7.2, "mean_absolute_difference_in_changes_between_members_as_percent_of_their_mean_size": 11.0}, "ωB97M-V on a cluster against r²SCAN+rVV10": {"on_each_member's_sign": {"agree": 3, "disagree": 0}, "on_each_pair's_order": {"agree": 2, "disagree": 0, "too_close_to_tell": 1}, "mean_difference": 0.0733, "mean_absolute_difference_as_percent_of_the_mean_size": 4.6, "mean_absolute_difference_in_changes_between_members_as_percent_of_their_mean_size": 32.6}}}]}